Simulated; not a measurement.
{"formula": "Ra2Ni(OH)6", "space_group": "P2_1/c", "property": "orbital make-up of the electronic states", "method": {"name": "r²SCAN+U (U = 2.4 eV on Ni), with Löwdin's projections of the states", "program": "our DFT code", "known_error": "In our tests on eleven compounds of Cr to Ni, VASP's U, which acts on other orbitals than our DFT code's, gave the d states 1 to 9 points more of the valence edge, in one made the lowest empty state another band's, and moved the d states' centre up by up to 0.4 eV and the anion's p down by up to 0.6 in the five where those were compared, while another choice of orbitals often changes a share by 10 to 60% of itself."}, "notes": ["Our DFT code projects the states on free atoms' orbitals, made orthogonal by Löwdin's method, and our own script averages over energy, so counts and shares are approximate.", "A shell's centre is the mean energy of the middle 80% of its filled states, over all its element's atoms, and its marks are the means around their 10% and 90% points. Its count includes its share of the bonds, so a formally empty shell has one too.", "What a shell has below the lowest energy that is counted, as in the 2s bands of N, O and F, is left out, so its count can be short.", "Energies are from the valence-band top, and states are counted down to −12 eV. A shell may have gaps between its marks, so its centre is a mean and needn't be a level. Weight in a distant band can pull a mark far out, and the centre too.", "The U lowers the filled states of the shell that it acts on and raises the empty ones, so these figures depend on its size.", "The shares of the highest filled and the lowest empty state are means over any states that are degenerate with them. Those within 0.3 eV can differ, since a flatter band nearby can outweigh that state.", "The rest of the states lies in shells that aren't named, such as most elements' outer s, or in no orbital, as between the atoms. At the lowest empty state it is so large that the named shells are a poor description. Most metals' empty p shells aren't projected on, so their neighbours' counts and shares take in part of that weight.", "The empty d shell of Ra is projected on for the shares, and not for the counts.", "The d shell of Ra is wide enough to take in part of the neighbours' states, so its weight in the filled states can be too high.", "The values leave out spin–orbit coupling.", "The remaining notes are on the crystal's structure and ground state.", "Nearly all the compounds of Ra from which the hull is built are copies of like elements' compounds, so a missing competing phase is likelier than usual.", "In our tests on oxides of divalent Mn or Ni, the gap in r²SCAN with a U was mostly too narrow, by up to 1.8 eV.", "r²SCAN+U can choose the wrong magnetic order, or give one to a crystal that really has none."], "structure": {"cell": {"a": 6.498, "b": 6.098, "c": 10.183, "beta": 126.04}, "sites": [["Ra", "4e", 0.2697, 0.0211, 0.7623], ["Ni", "2a", 0, 0, 0], ["O", "4e", 0.1778, -0.0075, 0.2565], ["O", "4e", 0.2522, 0.7525, 0.0365], ["O", "4e", 0.2847, 0.2238, 0.0404], ["H", "4e", 0.243, 0.167, 0.4594], ["H", "4e", 0.2379, 0.6793, 0.9471], ["H", "4e", 0.36, 0.5257, 0.8192]], "relaxed_in": "r²SCAN+U (U = 2.4 eV on Ni)", "starting_structure": "a guess, made by putting other elements into another crystal's structure, with its cell estimated from like compounds, by learned potentials and a fit to DFT's volumes"}, "values": {"filled_shells": {"Ni 3d": {"electrons_per_atom": 8.2, "centre_eV": -2.19, "lower_mark_eV": -4.6, "upper_mark_eV": -0.5}, "O 2p": {"electrons_per_atom": 5.2, "centre_eV": -2.57, "lower_mark_eV": -5.8, "upper_mark_eV": -0.7}, "H 1s": {"electrons_per_atom": 0.3, "centre_eV": -5.47, "lower_mark_eV": -7.1, "upper_mark_eV": -3.7}}, "shares_within_0.3_eV_of_the_valence_band_top_percent": {"O 2p": 71, "Ni 3d": 23, "Ra 6d": 2, "the rest": 3}, "shares_within_0.3_eV_of_the_conduction_band_bottom_percent": {"Ni 3d": 76, "O 2p": 8, "H 1s": 4, "Ra 6d": 3, "the rest": 9}, "shares_of_the_highest_filled_state_percent": {"O 2p": 74, "Ni 3d": 22, "Ra 6d": 1, "the rest": 3}, "shares_of_the_lowest_empty_state_percent": {"H 1s": 15, "Ni 3d": 6, "O 2p": 3, "Ra 6d": 1, "the rest": 76}}, "ground_state": {"method": "r²SCAN+U", "program": "our DFT code", "energy_above_hull_meV_per_atom": 0, "magnetic_order": "antiferromagnetic"}, "run_times": {"this_property": ["Our DFT code, r²SCAN+U single point with density of states, 2 runs (30 atoms, 48 k-points, 567-point k-mesh for the density of states, spin-polarised): 4.9 to 9.1 min each on 16 vCPUs.", "Of these, the runs added for the analysis of the shells (methods run: r²SCAN+U) used 2.4 vCPU-hours.", "Of these, the runs added for the analysis of the band edges (methods run: r²SCAN+U) used 78 vCPU-minutes.", "A calculation may also rest on runs that weren't added for it."]}}